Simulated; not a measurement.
{"formula": "Rb2ZnNiF6", "space_group": "Fm-3m", "property": "effective masses", "method": {"name": "r²SCAN+U without spin–orbit coupling or phonons, as the bare bands' conductivity masses, averaged over each edge's carriers at 300 K", "program": "The DFT code and BoltzTraP2 26.3.1", "known_error": "We have no test on magnets, whose masses depend strongly on the functional and the U."}, "notes": ["The distance to the next band is the least at one k-point, among the states within 0.1 eV of the edge.", "The masses are averaged over magnetic domains.", "The moments are held in their order, which a real crystal may have lost at 300 K. Another order, even of nearly the same energy, can halve or double a heavy mass.", "These masses can depend strongly on the U, and with the same U two codes differed by a quarter in one of our tests. Real carriers in such a crystal may hop as small polarons, which are left out.", "The remaining notes are on the crystal's structure and ground state.", "In our tests on five chlorides and bromides, the gap in r²SCAN with a U was up to 1.5 eV too narrow. We have tested no fluoride, whose gap may be several eV too narrow.", "r²SCAN+U can choose the wrong magnetic order, or give one to a crystal that really has none."], "caution": "The crystal's structure or ground state is in some doubt; see the notes after the results.", "values": {"electron_mass_mₑ": 2.8, "electron_density_of_states_mass_mₑ": 4.3, "effective_density_of_conduction_states_at_300_K_per_cm3": 2.2e+20, "distance_to_the_next_conduction_band_of_its_spin_eV": 0.21, "hole_mass_mₑ": 1.2, "hole_density_of_states_mass_mₑ": 2.6, "effective_density_of_valence_states_at_300_K_per_cm3": 1.1e+20, "distance_to_the_next_valence_band_of_its_spin_eV": 0.39}, "structure": {"cell": {"a": 8.18}, "sites": [["Rb", "8c", 0.25, 0.25, 0.25], ["Zn", "4a", 0, 0, 0], ["Ni", "4b", 0.5, 0.5, 0.5], ["F", "24e", 0.251, 0, 0]], "relaxed_in": "r²SCAN+U (U = 2.4 eV on Ni)", "starting_structure": "a calculated one from the Alexandria database"}, "ground_state": {"method": "r²SCAN+U", "program": "dft", "energy_above_hull_meV_per_atom": 2, "magnetic_order": "antiferromagnetic"}, "notes_on_the_results": {"notes": ["The magnetic cell is twice as large as the crystal's primitive cell. That folds the bands, so the next band can be the same one, brought from another wavevector.", "The remaining notes are on the crystal's structure and ground state.", "In rougher runs, whose k-points may differ, another magnetic order lies only 0.9 meV per Ni above the one that is given, and has a gap in r²SCAN+U that is about 0.4 eV wider."]}, "run_times": {"this_property": ["r²SCAN+U single point with band energies, 6 runs (20 atoms, 216 k-points, spin-polarised): from 13 s (bands at 30 k-points) to 77 s (bands at 320 k-points) on 16 vCPUs, summing to 3.3 min.", "BoltzTraP2, band interpolation and Boltzmann transport (20 atoms, 8 bands, 289 irreducible k-points): 4 s on 4 vCPUs (Intel Xeon).", "Together these used 53 vCPU-minutes."]}}